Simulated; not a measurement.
{"material": "amorphous SiO₂/largely crystalline HfO₂ with an oxide layer of Ac, at 3.6×10¹⁴ cations/cm²", "family": "thinner and thicker dipole layers between amorphous silica and largely crystalline hafnia", "design": {"dopant": "Ac", "codopant": null, "share": 50, "cations": 4}, "added_cations_1e14_per_cm2": {"Ac": 3.63}, "method": "Learned potentials made this structure. NEP89 quenched the two films, and PET-MAD relaxed them, and then, with every mass set to 25 u, melted the middle of the stack at 5000 K, held it at 3200 K for 4.5 ps, cooled it to 1400 K in 9 ps and then to 100 K, and relaxed it. r²SCAN at 500 eV (PAW, Γ point, dipole correction) then relaxed it for up to 12 steps, towards 0.12 eV/Å. Atoms tagged 0 stayed where the potentials put them, and those tagged 2 moved as one body. The undoped stacks' and crystalline oxides' values were calculated beforehand in the DFT code, with the same PAW files. A threshold shift is the vacuum step of a blank, which is the same stack with a layer of HfO₂, less this stack's. The blank's layer has as many cations as this one. What HSE06 adds to the blank is taken from a blank with eight. No cell was tested for whether bonds still join the silica to the hafnia.", "check_against_measurements": "At this dose the method failed its check. With La, Al and Y, mean shifts from the blank were 0.165 V off, where predicting no shift gives 0.166, though the three came out in the measured order. From the stack with no layer, which wasn't the check's zero, they were 0.05 V off. The measured values were interpolated or scaled from other doses, and the other elements and quantities are unchecked at this one. No measured shift was compared for Ac.", "limits": "There is no silicon channel, gate metal or fixed charge, and the layer was put at the interface by hand. The potentials have no explicit long-range electrostatics. PET-MAD's energies favour large dipoles more than r²SCAN's do, so it probably exaggerates differences between layers. The slab's free faces can set its gap. The melt's height is fixed by an assumed volume for each oxide, which the added thickness mostly repeats.", "note": "This is one small glass. Its step scatters from glass to glass by 0.6 to 1.2 V, depending on the layer, so only the mean of many is a prediction. A state's shares are as the DFT code divides it among the atoms, and another division would give other shares.", "zero_of_the_shifts": "The blank only adds HfO₂ to HfO₂, which should shift nothing, yet its vacuum step lies 0.21 ± 0.05 V from that of the stack with no layer, for an unknown cause. So the zero of these shifts is unsure by about that much, and those from the blank were mostly more negative than the measured ones.", "threshold_shift_of_all_cells_V": {"mean": -0.321, "standard_error": 0.074, "cells": 128, "mean_from_the_stack_with_no_layer": -0.108}, "r2SCAN": {"vacuum_step_hafnia_less_silica_eV": -2.314, "slab_gap_eV": 3.728, "highest_filled_state_shares": {"O": 0.95, "Si": 0.01, "Hf": 0.01, "Ac": 0.02}, "lowest_empty_state_shares": {"O": 0.4, "Si": 0.0, "Hf": 0.6, "Ac": 0.0}, "threshold_shift_V": 0.449, "largest_force_left_eV_per_angstrom": 0.094, "dopants": {"Ac": {"effective_coordination_number": 6.76, "oxygen_bond_angstrom": 2.645, "share_of_its_oxygens_on_Si": 0.52, "share_of_its_oxygens_on_Hf": 0.7}}, "Si_O_Si_bridges": 43, "oxygens_on_one_Si": 10, "O_O_bonds": 0}, "structure_from_the_learned_potentials": {"cell_angstrom": [10.5, 10.5, 28.0], "elements": "O Si O O Si Si O O O O O Si O Si O Si O O Si O O O O Si Si O Si O Si O Si O O O Si Si O O Si O O O Si O Si O Si Si Si O O O Si Si O O O Si O O O O O O O Si O O O O O O O O O Hf Hf O O O O O O O O Hf O O O O O O O Hf O O O O O O Hf Hf O O O O Hf O Hf Hf O O O Hf Hf O O O O Hf O O O Hf O Hf O O O Hf Hf Hf O Hf O Hf O Hf Hf Hf Hf O O Hf O O Ac Ac Ac O O O Ac O", "tags": "1000001100100110001011011011110010101011100100010011000011100010000010102122111222221221122212122111122111111221111212211121222222222211112211111111111111", "positions_angstrom": [[8.633, 9.413, 9.662], [5.124, 1.172, 6.245], [5.323, 3.706, 8.583], [8.865, 1.651, 5.947], [7.66, 2.62, 6.466], [10.136, 1.412, 6.918], [8.176, 1.309, 12.701], [3.881, 0.428, 10.435], [8.237, 4.099, 6.214], [4.528, 6.225, 8.589], [1.391, 0.378, 12.731], [8.641, 9.618, 8.074], [7.549, 8.554, 5.223], [1.26, 9.528, 11.866], [1.502, 2.04, 9.893], [0.167, 6.698, 8.609], [8.772, 8.165, 7.372], [3.753, 8.69, 9.05], [2.953, 10.039, 9.434], [9.89, 0.076, 7.796], [9.285, 2.346, 10.475], [4.87, 1.362, 12.704], [0.75, 8.021, 7.812], [9.012, 2.512, 12.057], [2.559, 8.534, 14.2], [2.434, 0.303, 8.108], [6.39, 8.306, 11.442], [7.97, 7.877, 11.6], [2.086, 3.397, 10.689], [3.246, 4.223, 9.921], [5.025, 7.752, 8.633], [9.002, 6.321, 5.404], [6.074, 1.832, 10.336], [10.246, 2.674, 7.946], [9.24, 8.387, 10.762], [6.013, 2.256, 8.779], [0.61, 4.144, 10.37], [3.163, 4.462, 7.185], [0.071, 2.792, 9.56], [8.812, 2.886, 15.158], [6.184, 9.934, 11.418], [3.552, 1.296, 5.864], [1.809, 5.321, 6.883], [3.761, 3.131, 14.712], [9.44, 5.14, 6.432], [1.423, 5.681, 8.436], [2.34, 0.419, 6.498], [9.478, 3.81, 14.035], [8.935, 7.883, 5.764], [7.305, 10.165, 7.35], [1.678, 9.582, 10.32], [1.654, 1.417, 15.206], [4.047, 4.688, 8.577], [1.264, 8.144, 6.263], [5.156, 1.198, 7.882], [0.493, 4.634, 6.162], [6.031, 7.827, 9.906], [5.259, 0.73, 11.241], [10.146, 9.185, 11.873], [9.471, 5.82, 7.91], [0.996, 1.225, 6.093], [10.416, 8.448, 5.36], [8.31, 3.901, 12.75], [2.024, 6.709, 6.017], [6.22, 2.295, 5.754], [6.49, 9.203, 6.302], [7.465, 2.416, 8.07], [5.609, 8.139, 7.157], [10.139, 7.226, 10.049], [2.268, 9.375, 5.976], [2.529, 3.026, 12.183], [5.518, 10.246, 5.567], [4.393, 5.023, 22.727], [10.458, 10.413, 16.937], [6.878, 10.272, 20.96], [8.352, 3.272, 22.346], [8.972, 6.685, 15.434], [5.043, 8.526, 19.097], [2.014, 8.332, 12.67], [1.628, 3.269, 20.961], [4.395, 8.521, 22.724], [6.875, 3.273, 20.964], [9.6, 3.28, 20.759], [4.396, 1.522, 22.724], [5.393, 6.645, 16.905], [5.763, 5.023, 21.254], [4.353, 10.274, 20.767], [8.498, 1.804, 18.212], [10.192, 5.19, 14.489], [1.628, 6.768, 20.963], [1.953, 1.517, 22.774], [9.648, 1.524, 22.713], [1.209, 8.796, 15.142], [0.514, 5.019, 21.246], [3.581, 9.818, 14.283], [7.207, 8.523, 22.775], [1.952, 5.016, 22.776], [0.386, 1.488, 19.114], [2.35, 10.02, 17.887], [5.593, 1.423, 19.096], [2.915, 1.614, 13.586], [0.517, 8.518, 21.244], [4.349, 6.774, 20.768], [3.44, 4.736, 17.798], [8.46, 8.41, 14.762], [0.347, 5.077, 19.162], [4.565, 3.288, 18.572], [6.027, 3.225, 17.06], [6.807, 1.009, 17.279], [0.518, 1.518, 21.243], [7.208, 1.521, 22.774], [2.617, 7.323, 17.724], [7.11, 0.732, 15.339], [9.404, 10.448, 18.66], [1.523, 1.399, 17.154], [1.953, 8.52, 22.774], [5.146, 10.356, 16.936], [6.877, 6.772, 20.964], [1.63, 10.269, 20.958], [9.57, 6.541, 18.623], [5.645, 5.079, 19.107], [7.435, 5.367, 15.308], [9.646, 5.024, 22.72], [9.865, 3.302, 18.593], [9.648, 8.52, 22.715], [8.354, 6.77, 22.348], [4.348, 3.277, 20.769], [9.6, 6.773, 20.759], [7.206, 5.022, 22.777], [3.098, 3.268, 22.353], [8.354, 10.27, 22.344], [5.765, 1.521, 21.253], [9.604, 10.272, 20.759], [3.1, 10.268, 22.35], [10.444, 8.498, 18.924], [6.809, 5.232, 17.206], [3.24, 1.862, 18.116], [4.274, 6.702, 18.553], [3.1, 6.768, 22.353], [5.766, 8.522, 21.252], [4.185, 10.34, 18.622], [7.71, 9.869, 17.952], [8.438, 4.739, 18.365], [1.194, 8.537, 17.138], [0.068, 6.76, 16.814], [8.081, 6.946, 17.297], [9.616, 0.195, 14.401], [6.402, 2.731, 14.215], [5.68, 8.594, 14.984], [10.354, 2.765, 13.052], [5.672, 7.802, 12.773], [3.267, 7.186, 14.784], [2.391, 4.97, 15.667], [0.697, 3.247, 17.113]]}, "structure_after_r2SCAN": {"cell_angstrom": [10.5, 10.5, 28.0], "elements": "O Si O O Si Si O O O O O Si O Si O Si O O Si O O O O Si Si O Si O Si O Si O O O Si Si O O Si O O O Si O Si O Si Si Si O O O Si Si O O O Si O O O O O O O Si O O O O O O O O O Hf Hf O O O O O O O O Hf O O O O O O O Hf O O O O O O Hf Hf O O O O Hf O Hf Hf O O O Hf Hf O O O O Hf O O O Hf O Hf O O O Hf Hf Hf O Hf O Hf O Hf Hf Hf Hf O O Hf O O Ac Ac Ac O O O Ac O", "tags": "1000001100100110001011011011110010101011100100010011000011100010000010102122111222221221122212122111122111111221111212211121222222222211112211111111111111", "positions_angstrom": [[8.621, 9.404, 9.659], [5.124, 1.172, 6.245], [5.323, 3.706, 8.583], [8.865, 1.651, 5.947], [7.66, 2.62, 6.466], [10.136, 1.412, 6.918], [8.049, 1.325, 12.536], [3.857, 0.389, 10.434], [8.237, 4.099, 6.214], [4.528, 6.225, 8.589], [1.365, 0.368, 12.579], [8.641, 9.618, 8.074], [7.549, 8.554, 5.223], [1.221, 9.51, 11.747], [1.513, 2.048, 9.862], [0.167, 6.698, 8.609], [8.772, 8.165, 7.372], [3.753, 8.69, 9.05], [2.934, 10.023, 9.415], [9.89, 0.076, 7.796], [9.258, 2.31, 10.359], [4.855, 1.324, 12.636], [0.75, 8.021, 7.812], [8.926, 2.497, 11.918], [2.526, 8.517, 14.012], [2.434, 0.303, 8.108], [6.375, 8.242, 11.381], [7.951, 7.808, 11.562], [2.072, 3.402, 10.67], [3.241, 4.231, 9.917], [5.025, 7.752, 8.633], [9.002, 6.321, 5.404], [6.071, 1.792, 10.316], [10.246, 2.674, 7.946], [9.21, 8.356, 10.742], [6.013, 2.256, 8.779], [0.59, 4.14, 10.354], [3.163, 4.462, 7.185], [0.081, 2.786, 9.539], [8.757, 2.953, 15.028], [6.173, 9.872, 11.387], [3.552, 1.296, 5.864], [1.809, 5.321, 6.883], [3.731, 3.045, 14.607], [9.44, 5.14, 6.432], [1.423, 5.681, 8.436], [2.34, 0.419, 6.498], [9.428, 3.8, 13.856], [8.935, 7.883, 5.764], [7.305, 10.165, 7.35], [1.598, 9.577, 10.198], [1.559, 1.375, 15.028], [4.047, 4.688, 8.577], [1.264, 8.144, 6.263], [5.156, 1.198, 7.882], [0.493, 4.634, 6.162], [6.09, 7.815, 9.831], [5.258, 0.672, 11.204], [10.113, 9.161, 11.843], [9.471, 5.82, 7.91], [0.996, 1.225, 6.093], [10.416, 8.448, 5.36], [8.28, 3.92, 12.565], [2.024, 6.709, 6.017], [6.22, 2.295, 5.754], [6.49, 9.203, 6.302], [7.465, 2.416, 8.07], [5.609, 8.139, 7.157], [10.131, 7.208, 10.046], [2.268, 9.375, 5.976], [2.49, 3.031, 12.164], [5.518, 10.246, 5.567], [4.277, 4.978, 22.457], [10.383, 10.36, 16.703], [6.761, 10.227, 20.69], [8.236, 3.227, 22.076], [8.892, 6.662, 15.17], [4.959, 8.475, 18.848], [2.036, 8.308, 12.469], [1.512, 3.224, 20.691], [4.279, 8.476, 22.454], [6.758, 3.228, 20.694], [9.484, 3.236, 20.489], [4.28, 1.477, 22.454], [5.295, 6.602, 16.668], [5.646, 4.978, 20.984], [4.237, 10.229, 20.497], [8.417, 1.757, 17.978], [10.153, 5.192, 14.245], [1.512, 6.724, 20.693], [1.837, 1.472, 22.504], [9.531, 1.479, 22.443], [1.142, 8.766, 14.902], [0.398, 4.974, 20.976], [3.508, 9.825, 14.114], [7.091, 8.478, 22.505], [1.836, 4.972, 22.506], [0.295, 1.451, 18.866], [2.287, 9.963, 17.629], [5.512, 1.388, 18.854], [2.9, 1.517, 13.491], [0.401, 8.473, 20.974], [4.233, 6.729, 20.498], [3.351, 4.699, 17.578], [8.394, 8.389, 14.559], [0.246, 5.032, 18.909], [4.487, 3.251, 18.289], [5.96, 3.198, 16.811], [6.732, 0.987, 17.037], [0.402, 1.473, 20.973], [7.092, 1.476, 22.504], [2.51, 7.274, 17.497], [7.079, 0.744, 15.142], [9.304, 10.397, 18.395], [1.45, 1.348, 16.958], [1.837, 8.475, 22.504], [5.074, 10.322, 16.692], [6.76, 6.727, 20.694], [1.514, 10.224, 20.688], [9.489, 6.501, 18.346], [5.568, 5.034, 18.856], [7.316, 5.385, 15.04], [9.53, 4.979, 22.45], [9.772, 3.263, 18.304], [9.532, 8.475, 22.445], [8.237, 6.725, 22.078], [4.232, 3.232, 20.499], [9.484, 6.728, 20.489], [7.09, 4.977, 22.507], [2.982, 3.223, 22.083], [8.238, 10.225, 22.074], [5.649, 1.476, 20.982], [9.487, 10.228, 20.489], [2.984, 10.223, 22.08], [10.369, 8.454, 18.687], [6.734, 5.214, 16.943], [3.165, 1.808, 17.905], [4.167, 6.64, 18.289], [2.984, 6.723, 22.083], [5.65, 8.477, 20.982], [4.111, 10.299, 18.356], [7.613, 9.824, 17.724], [8.358, 4.7, 18.093], [1.114, 8.498, 16.886], [-0.022, 6.739, 16.56], [7.989, 6.909, 17.05], [9.571, 0.206, 14.185], [6.336, 2.814, 14.023], [5.644, 8.541, 14.846], [10.271, 2.692, 12.918], [5.6, 7.678, 12.639], [3.231, 7.19, 14.614], [2.278, 4.916, 15.394], [0.64, 3.209, 16.881]]}, "run_times": ["melt and quench of 2 cells with the learned potential PET-MAD, 64 runs (154 atoms): 1,925 to 4,629 s each on 4 vCPUs (AMD EPYC, Intel Xeon).", "r²SCAN relaxation, 128 runs (154 atoms): 229 to 1,231 s each on 16 vCPUs (AMD EPYC, Intel Xeon).", "HSE06 single point, 4 runs (154 atoms): 626 to 1,275 s each on 16 vCPUs (AMD EPYC)."]}